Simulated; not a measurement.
{"formula": "Ni2Pd3", "space_group": "C2/c", "property": "electric field gradients and quadrupole couplings", "method": {"name": "r²SCAN", "program": "our DFT code", "known_error": "These runs use our DFT code's usual PAW data, as the ground state did."}, "notes": ["The gradients are for atoms at rest. Vzz is the tensor's principal value of largest size. A coupling is the size of eQVzz/h, for the isotope's tabulated quadrupole moment Q (Stone, IAEA, INDC(NDS)-0833, 2021). A site's number counts its element's sites in the structure's order.", "The gradients are those of the magnetic state, whose order, uneven filling of the orbitals or slight distortion can give a site a gradient or an asymmetry that the structure's symmetry forbids. Where it makes a site's atoms differ, the largest is given. An NQR line leaves out the hyperfine field of that order, which would split it.", "The remaining notes are on the crystal's structure and ground state.", "r²SCAN can give a metal moments that are too large, or that the real one lacks, and can choose the wrong order."], "caution": "Some of these results are doubtful; see the notes after them.", "values": {"sites": {"Ni1": {"Vzz_1e21_V_per_m2": -2.46, "asymmetry": 0.13, "Vzz_axis": "along a", "isotope": "61Ni", "quadrupole_coupling_size_MHz": 9.65, "highest_NQR_line_MHz": 4.84}, "Ni2": {"Vzz_1e21_V_per_m2": -2.2, "asymmetry": 0.43, "Vzz_axis": "at 90° to its shortest bond (to Pd)", "isotope": "61Ni", "quadrupole_coupling_size_MHz": 8.6, "highest_NQR_line_MHz": 4.43}, "Pd1": {"Vzz_1e21_V_per_m2": -1.62, "asymmetry": 0.28, "isotope": "105Pd", "quadrupole_coupling_size_MHz": 25.8, "highest_NQR_line_MHz": 7.62}, "Pd2": {"Vzz_1e21_V_per_m2": -1.45, "asymmetry": 0.66, "isotope": "105Pd", "quadrupole_coupling_size_MHz": 23.2, "highest_NQR_line_MHz": 6.48}, "Pd3": {"Vzz_1e21_V_per_m2": -1.94, "asymmetry": 0.44, "isotope": "105Pd", "quadrupole_coupling_size_MHz": 30.9, "highest_NQR_line_MHz": 8.95}}}, "structure": {"cell": {"a": 4.634, "b": 13.244, "c": 4.672, "beta": 110.18}, "sites": [["Ni", "4e", 0, 0.0521, 0.25], ["Ni", "4e", 0, 0.6493, 0.25], ["Pd", "4e", 0, 0.2456, 0.25], ["Pd", "4e", 0, 0.454, 0.25], ["Pd", "4e", 0, 0.8562, 0.25]], "relaxed_in": "r²SCAN", "starting_structure": "a calculated one from the Alexandria database"}, "ground_state": {"method": "r²SCAN", "program": "our DFT code", "energy_above_hull_meV_per_atom": 47, "magnetic_order": "ferromagnetic"}, "notes_on_the_results": {"notes": ["The gradient at Pd1, Pd2 and Pd3 is what is left of large parts that cancel. In our repeats of gradients over 0.3 × 10²¹ V/m² that passed our other checks, our DFT code's and VASP's sizes differed by over a quarter at 3 of 36 sites of Pd.", "The gradient at Ni1 and Ni2 is less sure than the known error says. In our repeats of gradients over 0.3 × 10²¹ V/m² that passed our other checks, our DFT code's and VASP's sizes differed by over a quarter at 17 of 48 sites of Ni, against 4% of the sites of most other elements.", "At Pd1, Pd2 and Pd3, a coarser mesh of k-points may change the gradient by up to a quarter, or by 0.04 × 10²¹ V/m² where it is small."]}, "run_times": {"this_property": ["Our DFT code, r²SCAN single point with electric field gradients (10 atoms, 3,300 k-points, spin-polarised): 3.4 min on 16 vCPUs (Intel Xeon).", "Our DFT code, r²SCAN single point with electric field gradients on a coarser k-mesh as a check (10 atoms, 1,620 k-points, spin-polarised): 4.2 min on 16 vCPUs (Intel Xeon).", "Together these used 2.0 vCPU-hours."]}}